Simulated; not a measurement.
{"formula": "PtCu2Sn4", "space_group": "R-3m", "property": "optical response and colour of a metal", "method": {"name": "r²SCAN", "program": "dft", "known_error": "In our tests on 21 metals, its reflectance near 633 nm missed the measured one by 4 percentage points in the median, but by 19 to 28 in copper, TiN and AuAl₂, and in an earlier test by 38 in VN."}, "notes": ["The spectrum is that of independent particles, without local fields or spin–orbit coupling. The free electrons' damping isn't calculated, but taken as 0.1 eV. The transitions between bands are smeared by 0.1 eV, and their lifetimes, which would smooth peaks and dips, are left out.", "A reflectance is a flat surface's at normal incidence, and the colour is that of its mirror reflection in daylight. They and ε are means over polarisations. The film is free-standing and has that mean ε, and the sunlight is AM1.5G. The sphere is far smaller than the wavelength, and a value for a range is a mean over photon energy. The dip is the lowest clear local minimum from 390 to 750 nm, and its place is only rough.", "r²SCAN puts the filled d bands of Cu too high, so any transitions from them begin too low, in a true metal by some tenths of an eV.", "The lowest plasmon is taken as the first energy at which ε₁ rises through zero with an ε₂ under 2, or under 5 if that zero is sharp. The strongest peak of energy loss can lie far higher. Over 8 eV ε₁ often grazes zero, so the plasmon can be many eV wide, and another zero could have counted. Its energy hasn't been tested against measurement.", "The remaining notes are on the crystal's structure and ground state.", "r²SCAN puts grey tin, the reference for Sn, about 0.1 eV per atom too far below white tin, the metal (against the real difference in Mehl et al., arXiv:2010.07168). So a metal's formation energy can be about 0.1 eV too high for each Sn atom, as our fit to measured intermetallics also finds, with a wide scatter. That changes its energy above the hull only where elemental Sn is a competing phase."], "structure": {"cell": {"a": 4.288, "c": 26.976}, "sites": [["Pt", "3a", 0, 0, 0], ["Cu", "6c", 0, 0, 0.0975], ["Sn", "6c", 0, 0, 0.1999], ["Sn", "6c", 0, 0, 0.379]], "relaxed_in": "r²SCAN", "starting_structure": "a calculated one from the Alexandria database"}, "values": {"unscreened_plasma_energy_of_free_electrons_eV": 6.93, "least_unscreened_plasma_energy_over_polarisations_eV": 6.53, "polarisation_of_plasmon_and_onset": "none, as they are those of the mean ε", "lowest_plasmon_eV": 14.29, "interband_onset_eV": null, "reflectance_percent": {"450 nm": 69, "550 nm": 66, "633 nm": 66, "650 nm": 67}, "permittivity_at_633_nm": {"ε1": -11, "ε2": 25}, "dip_in_reflectance": {"wavelength_nm": 580, "reflectance_percent": 64}, "interband_ε2": {"0.5 eV": 56, "0.75 eV": 36, "1 eV": 33, "1.25 eV": 33, "1.5 eV": 28, "2 eV": 24, "3 eV": 13, "5 eV": 5.9}, "plasmonic_quality_−ε1/ε2_at_633_nm": 0.45, "colour_CIELAB": {"L*": 85, "a*": -1, "b*": -3, "C*": 3}, "sunlight_absorbed_by_an_opaque_piece_percent": 28, "daylight_through_a_10_nm_film_percent": 16, "width_of_hyperbolic_range_eV": 0.0, "absorption_of_a_small_sphere_in_water_um2_per_um3": {"400 to 700 nm": 11, "700 to 1350 nm": 3.8}, "mean_interband_ε2_from_800_to_2500_nm": 36}, "ground_state": {"method": "r²SCAN", "program": "dft", "energy_above_hull_meV_per_atom": 48, "magnetic_order": "none"}, "notes_on_the_results": {"notes": ["The free electrons' plasma energy is 6.93 eV (7.1 across c and 6.5 along c). With the transitions between bands, the lowest plasmon lies at 14.29 eV, where the mean ε₁ rises through zero and ε₂, with the free electrons' part, is 0.73.", "The mean ε₂ of the transitions between bands is already over 1 at 0.3 eV, the lowest energy that is looked at, so no onset is given. A clear window, in which it stays under 1 just above the plasmon, is looked for only where the plasmon lies under 5 eV.", "At 633 nm, depending on the polarisation, it reflects 68% across c and 62% along c, a contrast of 7 points by the unrounded values.", "The absorption of a small sphere of it in water has no strong, clear peak between 0.5 and 5 eV, but rises to 88 μm² per μm³ by 5 eV. The sphere's plasmon needs ε₁ near −3.5 and a small ε₂."]}, "run_times": {"this_property": ["r²SCAN single point with independent-particle optics (7 atoms, 400 k-points, 105 bands, k·p interpolation between the k-points): 75 s on 4 vCPUs (AMD EPYC)."]}}